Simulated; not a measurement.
{"material": "amorphous SiO₂/largely crystalline HfO₂ with an oxide layer of 75% Sr and 25% Te", "family": "dipole layers between amorphous silica and largely crystalline hafnia", "design": {"dopant": "Te", "codopant": "Sr", "share": 75}, "added_cations_1e14_per_cm2": {"Sr": 5.44, "Te": 1.81}, "method": "Learned potentials made this structure. NEP89 quenched the two films, and PET-MAD relaxed them, and then, with every mass set to 25 u, melted the middle of the stack at 5000 K, held it at 3200 K for 4.5 ps, cooled it to 1400 K in 9 ps and then to 100 K, and relaxed it. r²SCAN at 500 eV (PAW, Γ point, dipole correction) then relaxed it for up to 12 steps, towards 0.12 eV/Å. Atoms tagged 0 stayed where the potentials put them, and those tagged 2 moved as one body. The undoped stacks' and crystalline oxides' values were calculated beforehand in the DFT code, with the same PAW files. A threshold shift is the vacuum step of a blank, which is the same stack with a layer of HfO₂, less this stack's.", "check_against_measurements": "This method missed its check: for six elements, differences between mean shifts were 0.32 V off, where 0.25 was allowed and predicting no change gives 0.44. That supports a large change's direction, and not its size. The other quantities are unchecked. Measured with Sr alone, in other stacks: the most negative of five caps of unknown dose (Kirsch et al., Applied Physics Letters, 2008), whose shifts were 0.25 to 0.6 V in size (Sivasubramani et al., VLSI Symposium 2007). No measured shift was compared for Te.", "limits": "There is no silicon channel, gate metal or fixed charge, and the layer was put at the interface by hand. The potentials have no explicit long-range electrostatics. PET-MAD's energies favour large dipoles more than r²SCAN's do, so it probably exaggerates differences between layers. The slab's free faces can set its gap. The melt's height is fixed by an assumed volume for each oxide, which the added thickness mostly repeats.", "note": "This is one small glass. Its step scatters from glass to glass by 0.6 to 1.2 V, depending on the layer, so only the mean of many is a prediction. A state's shares are as the DFT code divides it among the atoms, and another division would give other shares.", "zero_of_the_shifts": "The blank only adds HfO₂ to HfO₂, which should shift nothing, yet its vacuum step lies 0.26 ± 0.05 V from that of the stack with no layer, for an unknown cause. So the zero of these shifts is unsure by about that much, and those from the blank were mostly more negative than the measured ones.", "threshold_shift_of_all_cells_V": {"mean": -1.175, "standard_error": 0.09, "cells": 128, "mean_from_the_stack_with_no_layer": -0.911}, "r2SCAN": {"vacuum_step_hafnia_less_silica_eV": -0.542, "slab_gap_eV": 3.895, "highest_filled_state_shares": {"O": 0.94, "Si": 0.0, "Hf": 0.05, "Te": 0.01, "Sr": 0.0}, "lowest_empty_state_shares": {"O": 0.49, "Si": 0.04, "Hf": 0.14, "Te": 0.3, "Sr": 0.03}, "threshold_shift_V": -1.354, "largest_force_left_eV_per_angstrom": 0.512, "dopants": {"Sr": {"effective_coordination_number": 5.44, "oxygen_bond_angstrom": 2.541, "share_of_its_oxygens_on_Si": 0.77, "share_of_its_oxygens_on_Hf": 0.35}, "Te": {"effective_coordination_number": 3.55, "oxygen_bond_angstrom": 1.957, "share_of_its_oxygens_on_Si": 0.62, "share_of_its_oxygens_on_Hf": 0.25}}, "Si_O_Si_bridges": 39, "oxygens_on_one_Si": 18, "O_O_bonds": 0}, "structure_from_the_learned_potentials": {"cell_angstrom": [10.5, 10.5, 29.0], "elements": "O O O O Si Si O Si Si Si Si O O Si O O O O Si O O O Si O O O Si Si O Si Si Si Si O O O O Si O O O Si O Si O O O O Si O O O O O O Si Si O Si O O O O O Si O O O O Si O O Hf O O O O O O O O O O O O O O Hf O Hf O Hf O O Hf O O O O O Hf Hf O Hf O O O O O Hf O Hf Hf Hf O Hf O Hf O Hf O O O O O O Hf Hf Hf O Hf O O O Hf Hf Hf O O O O Hf Hf O Te O Sr O O O O O Sr Sr Te Sr Sr O O O O Sr", "tags": "111001101011111101001001001001000101011101111011100000110100111010100101112111121122211222112212121121212222222112221212121211122212112121121112111111111111111111", "positions_angstrom": [[1.338, 4.368, 11.171], [0.166, 6.259, 13.649], [1.667, 3.37, 13.763], [1.158, 9.436, 7.168], [10.282, 9.322, 7.974], [3.668, 6.695, 12.405], [8.169, 3.775, 13.872], [3.871, 9.848, 6.482], [2.361, 3.836, 12.347], [7.702, 5.45, 6.434], [4.258, 0.05, 9.292], [3.894, 6.922, 10.776], [0.842, 6.705, 10.107], [7.163, 9.645, 15.055], [3.308, 2.678, 11.651], [1.369, 0.988, 12.2], [6.388, 6.367, 6.234], [5.723, 2.664, 13.667], [8.786, 3.986, 8.827], [4.925, 8.612, 6.312], [10.293, 4.502, 9.112], [4.45, 1.598, 8.804], [5.206, 7.167, 6.995], [8.286, 10.273, 10.989], [5.641, 7.363, 8.56], [8.546, 9.056, 5.394], [2.868, 1.053, 11.83], [4.771, 2.083, 7.29], [7.656, 3.997, 5.699], [1.106, 5.175, 9.711], [1.164, 9.407, 5.556], [3.706, 4.853, 7.89], [9.131, 0.048, 5.797], [4.768, 4.96, 9.142], [3.899, 6.18, 6.955], [8.119, 3.619, 10.221], [9.299, 10.493, 7.427], [1.652, 2.201, 15.096], [0.518, 1.065, 14.98], [3.303, 0.136, 10.566], [9.624, 7.906, 7.514], [10.237, 7.847, 10.609], [0.609, 8.854, 14.524], [6.746, 10.108, 10.944], [5.775, 10.072, 9.606], [0.422, 7.996, 5.148], [5.028, 7.04, 13.23], [6.221, 8.691, 11.633], [5.184, 6.433, 9.848], [3.931, 3.467, 7.059], [6.352, 2.299, 7.158], [4.395, 0.877, 6.247], [0.125, 0.099, 5.091], [2.744, 9.601, 5.297], [8.62, 10.297, 15.195], [5.454, 1.112, 13.256], [9.46, 7.758, 5.878], [0.321, 8.44, 12.023], [7.792, 2.586, 6.505], [8.871, 6.288, 5.658], [6.269, 5.964, 10.93], [6.115, 0.954, 11.764], [3.368, 5.086, 12.685], [8.246, 1.367, 5.515], [6.848, 3.48, 14.719], [8.867, 2.793, 7.716], [3.928, 0.583, 13.013], [2.251, 5.004, 8.589], [7.91, 5.144, 8.039], [0.824, 7.693, 13.422], [3.472, 9.816, 8.07], [10.421, 9.113, 9.569], [2.035, 9.314, 18.761], [2.117, 5.981, 16.36], [1.532, 9.552, 23.907], [8.917, 3.847, 17.958], [2.505, 7.58, 13.115], [8.401, 2.593, 20.221], [0.447, 9.724, 19.965], [6.775, 6.054, 23.909], [3.316, 9.534, 20.328], [3.149, 1.694, 15.26], [1.847, 7.802, 22.09], [9.59, 9.557, 23.857], [9.586, 6.062, 23.864], [3.396, 4.178, 18.148], [8.973, 6.105, 20.112], [5.627, 0.805, 23.478], [4.377, 4.312, 21.897], [8.219, 6.058, 22.387], [6.154, 4.61, 18.008], [4.882, 7.678, 19.845], [4.377, 0.805, 21.892], [7.103, 4.307, 22.094], [7.291, 2.771, 18.026], [7.102, 0.806, 22.093], [1.654, 9.386, 16.824], [4.333, 6.064, 23.855], [5.727, 5.937, 20.246], [3.549, 7.796, 18.328], [5.631, 4.306, 23.481], [4.398, 0.871, 19.816], [7.101, 7.806, 22.096], [4.684, 4.331, 19.769], [1.85, 0.805, 22.09], [9.629, 0.806, 21.903], [9.589, 2.556, 23.858], [6.776, 9.556, 23.909], [1.848, 4.308, 22.084], [2.965, 9.554, 22.374], [4.334, 9.557, 23.847], [9.641, 0.849, 19.652], [10.366, 10.111, 16.336], [0.384, 0.804, 23.484], [9.628, 4.308, 21.904], [5.627, 7.805, 23.482], [5.653, 2.428, 19.311], [0.385, 4.305, 23.485], [6.581, 7.525, 18.509], [0.382, 7.803, 23.488], [8.865, 7.098, 10.955], [1.531, 6.051, 23.908], [8.371, 9.522, 20.217], [1.532, 2.558, 23.901], [6.026, 4.82, 15.156], [3.211, 2.629, 20.249], [1.808, 2.617, 18.448], [2.968, 6.056, 22.376], [8.217, 9.556, 22.386], [4.334, 2.557, 23.846], [9.708, 4.211, 19.756], [6.776, 2.556, 23.905], [5.659, 9.778, 19.456], [8.004, 0.873, 18.265], [8.219, 2.556, 22.384], [9.719, 7.978, 19.725], [2.966, 2.557, 22.371], [2.935, 0.805, 18.429], [0.446, 2.434, 19.912], [9.63, 7.803, 21.903], [3.244, 5.974, 20.213], [2.294, 6.045, 18.276], [7.276, 9.453, 18.277], [4.376, 7.804, 21.894], [6.9, 7.195, 12.582], [7.337, 8.323, 14.127], [10.266, 5.133, 15.964], [6.452, 9.343, 16.456], [1.352, 3.14, 16.408], [0.885, 4.622, 18.725], [8.2, 6.239, 16.571], [0.961, 7.463, 18.91], [3.669, 4.291, 15.618], [5.875, 3.339, 10.844], [6.418, 6.202, 16.9], [3.122, 9.684, 15.002], [9.364, 4.829, 12.097], [9.258, 8.898, 17.82], [6.057, 0.092, 14.31], [6.989, 2.572, 16.065], [0.223, 0.951, 17.857], [9.835, 0.12, 12.851]]}, "structure_after_r2SCAN": {"cell_angstrom": [10.5, 10.5, 29.0], "elements": "O O O O Si Si O Si Si Si Si O O Si O O O O Si O O O Si O O O Si Si O Si Si Si Si O O O O Si O O O Si O Si O O O O Si O O O O O O Si Si O Si O O O O O Si O O O O Si O O Hf O O O O O O O O O O O O O O Hf O Hf O Hf O O Hf O O O O O Hf Hf O Hf O O O O O Hf O Hf Hf Hf O Hf O Hf O Hf O O O O O O Hf Hf Hf O Hf O O O Hf Hf Hf O O O O Hf Hf O Te O Sr O O O O O Sr Sr Te Sr Sr O O O O Sr", "tags": "111001101011111101001001001001000101011101111011100000110100111010100101112111121122211222112212121121212222222112221212121211122212112121121112111111111111111111", "positions_angstrom": [[1.447, 4.366, 11.121], [0.325, 6.2, 13.427], [1.94, 3.376, 13.672], [1.158, 9.436, 7.168], [10.282, 9.322, 7.974], [3.788, 6.751, 12.365], [8.404, 3.472, 13.582], [3.871, 9.848, 6.482], [2.537, 3.852, 12.233], [7.702, 5.45, 6.434], [4.325, 0.031, 9.255], [3.955, 6.985, 10.735], [0.808, 6.693, 10.083], [7.44, 9.796, 14.798], [3.474, 2.682, 11.536], [1.439, 1.127, 11.96], [6.388, 6.367, 6.234], [5.829, 2.722, 13.456], [8.786, 3.986, 8.827], [4.925, 8.612, 6.312], [10.292, 4.495, 9.133], [4.45, 1.598, 8.804], [5.206, 7.167, 6.995], [8.344, 10.337, 10.874], [5.641, 7.363, 8.56], [8.546, 9.056, 5.394], [2.969, 1.061, 11.752], [4.771, 2.083, 7.29], [7.656, 3.997, 5.699], [1.119, 5.172, 9.703], [1.164, 9.407, 5.556], [3.706, 4.853, 7.89], [9.131, 0.048, 5.797], [4.776, 4.968, 9.129], [3.899, 6.18, 6.955], [8.134, 3.6, 10.21], [9.299, 10.493, 7.427], [1.99, 2.211, 14.969], [0.878, 1.064, 14.787], [3.439, 0.053, 10.571], [9.624, 7.906, 7.514], [10.275, 7.886, 10.596], [0.5, 8.698, 14.45], [6.811, 10.122, 10.788], [5.866, 10.067, 9.43], [0.422, 7.996, 5.148], [5.145, 7.153, 13.177], [6.326, 8.684, 11.458], [5.214, 6.44, 9.832], [3.931, 3.467, 7.059], [6.352, 2.299, 7.158], [4.395, 0.877, 6.247], [0.125, 0.099, 5.091], [2.744, 9.601, 5.297], [8.862, 10.477, 15.01], [5.53, 1.169, 13.062], [9.46, 7.758, 5.878], [0.438, 8.489, 11.954], [7.792, 2.586, 6.505], [8.871, 6.288, 5.658], [6.328, 5.963, 10.877], [6.099, 0.966, 11.547], [3.56, 5.105, 12.551], [8.246, 1.367, 5.515], [7.081, 3.436, 14.466], [8.867, 2.793, 7.716], [3.999, 0.608, 12.977], [2.251, 5.004, 8.589], [7.91, 5.144, 8.039], [0.945, 7.664, 13.306], [3.472, 9.816, 8.07], [10.453, 9.137, 9.554], [2.245, 9.707, 18.412], [2.491, 6.076, 15.995], [1.924, 9.723, 23.54], [9.3, 3.992, 17.596], [2.595, 7.583, 13.042], [8.794, 2.747, 19.851], [0.787, 9.816, 19.827], [7.167, 6.225, 23.542], [3.653, 9.716, 19.926], [3.523, 1.826, 15.201], [2.239, 7.973, 21.723], [9.982, 9.728, 23.49], [9.978, 6.232, 23.497], [3.811, 4.39, 17.809], [9.356, 6.243, 19.766], [6.019, 0.975, 23.111], [4.769, 4.482, 21.53], [8.611, 6.228, 22.02], [6.58, 4.76, 17.697], [5.225, 7.874, 19.457], [4.769, 0.975, 21.524], [7.494, 4.477, 21.727], [7.693, 2.881, 17.748], [7.493, 0.976, 21.726], [2.076, 9.37, 16.433], [4.725, 6.235, 23.488], [6.12, 6.148, 19.886], [3.998, 8.018, 17.869], [6.023, 4.477, 23.114], [4.828, 1.02, 19.466], [7.493, 7.977, 21.729], [5.116, 4.538, 19.424], [2.242, 0.975, 21.722], [10.021, 0.976, 21.536], [9.981, 2.726, 23.491], [7.168, 9.727, 23.542], [2.239, 4.479, 21.717], [3.357, 9.724, 22.006], [4.726, 9.728, 23.479], [10.059, 0.967, 19.352], [10.736, 10.022, 15.989], [0.776, 0.975, 23.117], [10.02, 4.479, 21.537], [6.018, 7.976, 23.115], [6.066, 2.586, 19.012], [0.777, 4.476, 23.118], [6.974, 7.671, 18.12], [0.774, 7.974, 23.121], [8.871, 7.2, 10.972], [1.923, 6.221, 23.541], [8.734, 9.665, 19.852], [1.924, 2.728, 23.534], [6.423, 4.884, 14.813], [3.625, 2.798, 19.895], [2.321, 2.879, 18.182], [3.359, 6.226, 22.009], [8.609, 9.727, 22.018], [4.726, 2.727, 23.478], [10.114, 4.368, 19.383], [7.167, 2.726, 23.538], [6.067, 9.937, 19.125], [8.498, 0.995, 17.894], [8.611, 2.726, 22.017], [10.116, 8.099, 19.397], [3.358, 2.728, 22.004], [3.449, 1.008, 18.009], [0.839, 2.597, 19.5], [10.021, 7.973, 21.536], [3.654, 6.193, 19.817], [2.703, 6.325, 17.893], [7.685, 9.597, 17.95], [4.768, 7.975, 21.526], [7.033, 7.24, 12.458], [7.64, 8.495, 13.848], [10.667, 5.195, 15.749], [6.651, 9.51, 16.177], [1.624, 3.17, 16.248], [1.305, 4.856, 18.415], [8.564, 6.354, 16.165], [1.365, 7.702, 18.555], [4.042, 4.372, 15.281], [5.904, 3.398, 10.809], [6.81, 6.324, 16.573], [4.138, 9.802, 15.416], [9.444, 4.818, 11.99], [9.599, 8.918, 17.496], [6.286, 0.19, 14.056], [7.136, 2.583, 15.85], [0.811, 0.667, 17.722], [9.946, 0.235, 12.663]]}, "run_times": ["melt and quench of 2 cells with the learned potential PET-MAD, 64 runs (162 atoms): 2,706 to 5,179 s each on 4 vCPUs (AMD EPYC, Intel Xeon).", "r²SCAN relaxation, 128 runs (162 atoms): 121 to 1,333 s each on 16 vCPUs (AMD EPYC, Intel Xeon).", "HSE06 single point, 4 runs (162 atoms): 609 to 1,243 s each on 16 vCPUs (AMD EPYC, Intel Xeon)."]}